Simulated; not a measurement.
{"series": "Core levels after adsorption of SiHx on Ru(0001), with a full layer of H in fcc hollows", "what_changes": "the number of H", "about": "These values are gathered from the members' own records, and the series may have further members that aren't given here. A pair of members is compared in the methods that have both. The methods disagree on it if two put it in opposite orders, each by more than any stated margin, and it's otherwise too close to tell if one is within that margin. Signs are counted likewise. A percentage is null where the mean size is within the margin. Agreement between methods doesn't show that they're right.", "quantities": [{"quantity": "Si 2p3/2 binding energy from the Fermi level, in eV", "methods_and_checks": ["Plane-wave PAW DFT in VASP 6.6.1, as the difference of total energies with and without a core hole, corrected on a surface for the hole's periodic images. Each functional takes the same structure, which r²SCAN+rVV10 in our DFT code relaxed, mostly from a learned potential's proposal. Each element's binding energies are tied to one measured line, so the functionals' agreement on their size shows little, and it's their changes between members that test them. The runs have a frozen core, and on our test molecules r²SCAN's 2p shifts of Al, Si, P and S were on average 6 to 7% larger than all-electron PySCF's, by up to 0.6 eV, and some metals' were off by as large a share or more. A small shift whose initial- and final-state parts nearly cancel can be off by a larger one. A member with unlike atoms of an element gives the sort that its note names. Unless the quantity names an element, that atom can be of another element from one member to the next, as the one that binds comes first. Outside metals each face has its own zero, its vacuum level, so a change of binding energy between faces includes that of their potentials, and spectra wouldn't show it as it stands. Members can differ in their site and coverage, and their own records have the known errors."], "members": [{"member": "SiH2", "note": "2p3/2 of Si in SiH2, bonded to 3 H, and to 3 Ru of the surface; its sort is unchecked against measurements", "r²SCAN": 99.57, "RPBE": 99.62, "PBEsol": 99.65}, {"member": "SiH3", "note": "2p3/2 of Si in SiH3, bonded to 4 H, and to 3 Ru of the surface; its sort is unchecked against measurements", "r²SCAN": 99.98, "RPBE": 99.99, "PBEsol": 99.99}], "agreement": {"margin": 0.1, "all methods": {"on_each_member's_sign": {"agree": 2, "disagree": 0}, "on_each_pair's_order": {"agree": 1, "disagree": 0}}, "RPBE against r²SCAN": {"on_each_member's_sign": {"agree": 2, "disagree": 0}, "on_each_pair's_order": {"agree": 1, "disagree": 0}, "mean_difference": 0.03, "mean_absolute_difference_as_percent_of_the_mean_size": 0.0, "mean_absolute_difference_in_changes_between_members_as_percent_of_their_mean_size": 9.8}, "PBEsol against r²SCAN": {"on_each_member's_sign": {"agree": 2, "disagree": 0}, "on_each_pair's_order": {"agree": 1, "disagree": 0}, "mean_difference": 0.045, "mean_absolute_difference_as_percent_of_the_mean_size": 0.0, "mean_absolute_difference_in_changes_between_members_as_percent_of_their_mean_size": 17.1}}}, {"quantity": "shift from the substrate's own line, of a surface atom that the species has changed, in eV", "methods_and_checks": ["Plane-wave PAW DFT in VASP 6.6.1, as the difference of total energies with and without a core hole, corrected on a surface for the hole's periodic images. Each functional takes the same structure, which r²SCAN+rVV10 in our DFT code relaxed, mostly from a learned potential's proposal. Each element's binding energies are tied to one measured line, so the functionals' agreement on their size shows little, and it's their changes between members that test them. The runs have a frozen core, and on our test molecules r²SCAN's 2p shifts of Al, Si, P and S were on average 6 to 7% larger than all-electron PySCF's, by up to 0.6 eV, and some metals' were off by as large a share or more. A small shift whose initial- and final-state parts nearly cancel can be off by a larger one. A member with unlike atoms of an element gives the sort that its note names. Unless the quantity names an element, that atom can be of another element from one member to the next, as the one that binds comes first. Outside metals each face has its own zero, its vacuum level, so a change of binding energy between faces includes that of their potentials, and spectra wouldn't show it as it stands. Members can differ in their site and coverage, and their own records have the known errors."], "members": [{"member": "SiH2", "note": "3d5/2 of surface Ru bonded to 2 H and 9 Ru, and to Si of the species; its sort is unchecked against measurements", "r²SCAN": -0.2, "RPBE": -0.19, "PBEsol": -0.23}, {"member": "SiH3", "note": "3d5/2 of surface Ru bonded to 3 H and 9 Ru, and to Si of the species; its sort is unchecked against measurements", "r²SCAN": 0.03, "RPBE": 0.02, "PBEsol": -0.02}], "agreement": {"margin": 0.1, "all methods": {"on_each_member's_sign": {"agree": 1, "disagree": 0, "too_close_to_tell": 1}, "on_each_pair's_order": {"agree": 1, "disagree": 0}}, "RPBE against r²SCAN": {"on_each_member's_sign": {"agree": 1, "disagree": 0, "too_close_to_tell": 1}, "on_each_pair's_order": {"agree": 1, "disagree": 0}, "mean_difference": 0.0, "mean_absolute_difference_as_percent_of_the_mean_size": 8.7, "mean_absolute_difference_in_changes_between_members_as_percent_of_their_mean_size": 8.7}, "PBEsol against r²SCAN": {"on_each_member's_sign": {"agree": 1, "disagree": 0, "too_close_to_tell": 1}, "on_each_pair's_order": {"agree": 1, "disagree": 0}, "mean_difference": -0.04, "mean_absolute_difference_as_percent_of_the_mean_size": 34.8, "mean_absolute_difference_in_changes_between_members_as_percent_of_their_mean_size": 8.7}}}]}